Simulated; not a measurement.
{"formula": "CrNi12Zn3", "space_group": "P4/mmm", "property": "Bader charges", "method": {"name": "r²SCAN, with Bader's analysis of the density", "program": "our DFT code", "known_error": "In our tests on over 100 crystals, our DFT code's and VASP's mean charges of an element differed by 0.01 e in the median, and by about 0.3 e at most, in perchlorates, where our DFT code's match a calculation with all the electrons."}, "notes": ["Sites are numbered by element in the order of the structure's list, and are given only where an element's atoms differ by 0.05 e or more.", "A Bader charge is not an oxidation state: in a salt it's usually smaller, and in an alloy it also counts how the atoms share the space.", "Our own script averages the atoms' charges, and gives any maximum of the density on a bond between two like atoms of a non-metal or metalloid to those atoms.", "Electrons between the atoms, as in an electride, count as an atom's unless the density has a maximum there.", "The remaining notes are on the crystal's structure and ground state.", "r²SCAN puts the magnetic metals Cr, Fe and Co too low in energy beside many of their compounds, so one that has been made can seem unstable, most of all where that element is among its competing phases.", "r²SCAN can give a metal moments that are too large, or that the real one lacks, and can choose the wrong order."], "structure": {"cell": {"a": 3.524, "c": 14.147}, "sites": [["Cr", "1a", 0, 0, 0], ["Ni", "1c", 0.5, 0.5, 0], ["Ni", "1d", 0.5, 0.5, 0.5], ["Ni", "2h", 0.5, 0.5, 0.2491], ["Ni", "4i", 0, 0.5, 0.1234], ["Ni", "4i", 0, 0.5, 0.3744], ["Zn", "1b", 0, 0, 0.5], ["Zn", "2g", 0, 0, 0.2503]], "relaxed_in": "r²SCAN", "starting_structure": "a calculated one from the Alexandria database"}, "values": {"mean_charges_e": {"Cr": 0.87, "Ni": -0.15, "Zn": 0.31}, "charges_of_unlike_sites_e": {"Ni1": -0.27, "Ni2": -0.11, "Ni3": -0.1, "Ni4": -0.2, "Ni5": -0.1}, "mean_basin_volumes_Å3": {"Cr": 9.6, "Ni": 11.2, "Zn": 10.4}}, "ground_state": {"method": "r²SCAN", "program": "our DFT code", "energy_above_hull_meV_per_atom": 11, "magnetic_order": "ferrimagnetic"}, "run_times": {"this_property": ["Our DFT code, r²SCAN single point with Bader charges (16 atoms, 1,176 k-points, spin-polarised): 81 s on 16 vCPUs (AMD EPYC)."]}}